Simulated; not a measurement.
{"material": "LaPd₅ on F-terminated diamond(110)", "family": "contacts to diamond", "design": {"semiconductor": "diamond", "face": "(110)", "contact": "LaPd5", "termination": "F"}, "name": "LaPd₅ on F-terminated diamond(110)", "semiconductor": "diamond", "semiconductor_face": "(110)", "contact": "LaPd5", "contact_structure": "relaxed from COD 1522597", "contact_space_group": "P6/mmm", "spin": "none, so any magnetic order is left out", "terminating_element": "F", "segregated_element": null, "method": "Periodic cells of alternating semiconductor and contact, each with two interfaces and its own orientation of the contact, which takes the strain. The learned potential PET-MAD chose each cell's endings and arrangement. Our DFT code then relaxed all but the semiconductor's middle in r²SCAN (PAW, 480 eV). A barrier joins r²SCAN's Fermi level to the bulk's HSE06 band edges through the electrostatic potential in that middle, with spin–orbit coupling in the valence edge. It and the interface energy are means of the cell's two interfaces. The interface energy is against the bulk semiconductor and the strained contact, whose strain energy is the learned potential's, at the chemical potentials given, which are in the middle of any range that is left free, and against the pure element for any added atoms. That with no reservoir has each cell at the potentials that favour it least, of those that the two crystals allow. A relaxation has settled once its forces are under 0.12 eV/Å and the next step promises under 0.03 eV, or once they are under 0.35 eV/Å and two steps have gained under 0.03 eV.", "check_against_measurements": {"summary": "This method failed its comparison with measurements on such contacts. Against published hole barriers of 38 contacts on bare or terminated diamond, it was 0.62 eV off (root mean square), and 0.31 eV too high on average. The difference between two contacts or terminations was 0.66 eV off, which ties with the 0.67 eV of predicting none. Compounds and interface energies are unchecked. That comparison came before terminated faces were made to keep their order, and a rerun of most of those cases was no better. The calculated gap is 5.30 eV, against a measured 5.47 (as quoted by Baumann and Nemanich, Journal of Applied Physics 83, 2072, 1998). So these values are this method's, and aren't known to be a real contact's.", "properties": {}}, "notes": ["the interface energy includes the added atoms' binding, against their own gas or crystal, so it can be negative", "every interface is clean and at 0 K; the search lets the outer 3 to 4 Å of each crystal mix, which for a reactive metal can take up most or all of the contact, as that may be only 11 Å thick", "the search is short and can miss the lowest arrangement, and the barriers have no image lowering or band bending", "the k-mesh is shifted to leave out the zone's centre, so states at a band's very edge aren't sampled; a negative barrier means that the Fermi level lies in the band, and its size is rough", "VASP supplied the band edges' small steps from the k-mesh to the true extrema, and the spin–orbit shift", "each face has one terminating atom for each of its outer atoms, and the search favoured arrangements that keep that layer on it under the contact"], "caution": "Some of these results are doubtful; see the notes after them.", "electron_barrier_eV": 0.25, "hole_barrier_eV": 5.05, "hse06_band_gap_eV": 5.3, "interface_energy_J_per_m2": -3.7, "interface_energy_with_no_reservoir_J_per_m2": -3.4, "values_are": "means over the cells", "cells_without_a_result": 0, "barrier_standard_error_eV": 0.16, "barrier_standard_error_is": "from the 0.23 eV by which such a contact's cells usually scatter", "chemical_potentials_against_the_elements_eV": {"C": 0.0, "La": -1.82, "Pd": -0.36}, "cells": [{"contact_face": "(10-12)", "contact_strains_percent": [3.9, -5.8], "area_angstrom2": 53.8, "formula": "C168F24La7Pd29", "electron_barrier_eV": 0.23, "hole_barrier_eV": 5.07, "interface_energy_J_per_m2": -3.69, "rough_electron_barriers_at_the_semiconductors_upper_and_lower_faces_from_the_field_in_its_middle_eV": [0.34, 0.11], "k_mesh": [6, 4, 1], "largest_force_eV_per_angstrom": 0.373, "relaxation_settled": false, "thickest_mixed_layer_angstrom": 0.0, "contact_atoms": 36, "contact_atoms_over_3.6_angstrom_from_the_semiconductors": 36, "structure_from_the_learned_potential": {"lattice_angstrom": [[5.035, 0.0, 0.0], [0.0, 10.682, 0.0], [0.055, 3.24, 34.413]], "species": ["Pd", "Pd", "Pd", "Pd", "Pd", "Pd", "Pd", "Pd", "La", "La", "F", "F", "F", "F", "F", "F", "F", "F", "F", "F", "F", "F", "C", "C", "C", "C", "C", "C", "C", "C", "C", "C", "C", "C", "C", "C", "C", "C", "C", "C", "C", "C", "C", "C", "C", "C", "C", "C", "C", "C", "C", "C", "C", "C", "C", "C", "C", "C", "C", "C", "C", "C", "C", "C", "C", "C", "C", "C", "C", "C", "C", "C", "C", "C", "C", "C", "C", "C", "C", "C", "C", "C", "C", "C", "C", "C", "C", "C", "C", "C", "C", "C", "C", "C", "C", "C", "C", "C", "C", "C", "C", "C", "C", "C", "C", "C", "C", "C", "C", "C", "C", "C", "C", "C", "C", "C", "C", "C", "C", "C", "C", "C", "C", "C", "C", "C", "C", "C", "C", "C", "C", "C", "C", "C", "C", "C", "C", "C", "C", "C", "C", "C", "C", "C", "C", "C", "C", "C", "C", "C", "C", "C", "C", "C", "C", "C", "C", "C", "C", "C", "C", "C", "C", "C", "C", "C", "C", "C", "C", "C", "C", "C", "C", "C", "C", "C", "C", "C", "C", "C", "C", "C", "C", "C", "C", "C", "C", "C", "C", "C", "F", "F", "F", "F", "F", "F", "F", "F", "F", "F", "F", "F", "La", "Pd", "Pd", "Pd", "Pd", "Pd", "La", "Pd", "Pd", "Pd", "Pd", "Pd", "La", "Pd", "Pd", "Pd", "Pd", "Pd", "La", "Pd", "Pd", "Pd", "Pd", "Pd", "La", "Pd"], "cartesian_positions_angstrom": [[2.6, 0.31, -12.917], [3.57, 2.89, -12.91], [0.065, -0.086, -12.684], [1.25, 4.558, -12.332], [3.396, 8.606, -11.896], [1.256, 2.021, -11.298], [0.268, 6.891, -11.219], [2.71, 6.265, -10.679], [4.157, 3.831, -10.47], [1.218, 9.527, -10.412], [1.256, 4.836, -8.116], [3.778, 1.27, -8.123], [3.781, 8.406, -8.129], [0.018, 3.109, -8.149], [2.523, 10.236, -8.162], [1.264, 8.373, -8.1], [-0.01, 6.683, -8.137], [2.507, 3.116, -8.166], [5.036, 10.244, -8.162], [2.533, 6.687, -8.128], [1.27, 1.26, -8.095], [3.766, 4.829, -8.082], [3.776, 1.797, -6.865], [2.528, 9.756, -6.861], [3.786, 8.92, -6.864], [2.52, 2.634, -6.868], [2.512, 6.195, -6.852], [1.257, 5.36, -6.854], [5.032, 6.19, -6.862], [1.264, 1.802, -6.846], [3.77, 5.367, -6.822], [1.266, 8.933, -6.843], [0.0, 2.625, -6.854], [5.038, 9.756, -6.861], [2.517, 0.019, -5.67], [3.776, 0.876, -5.668], [0.002, 3.576, -5.674], [2.516, 3.572, -5.668], [1.258, 0.874, -5.653], [-0.004, 0.017, -5.669], [1.262, 4.435, -5.661], [3.785, 7.991, -5.668], [3.774, 4.43, -5.645], [2.524, 7.136, -5.661], [5.041, 7.131, -5.669], [1.262, 7.992, -5.659], [0.0, 2.671, -4.41], [2.52, 9.787, -4.41], [1.258, 1.784, -4.404], [3.78, 1.777, -4.406], [1.258, 8.901, -4.404], [3.776, 8.897, -4.411], [2.524, 2.664, -4.404], [1.252, 5.338, -4.403], [5.034, 9.788, -4.406], [5.034, 6.232, -4.401], [2.515, 6.226, -4.4], [3.775, 5.343, -4.395], [0.0, 7.121, -3.147], [3.777, 4.451, -3.147], [0.0, 0.0, -3.147], [3.777, 8.011, -3.147], [0.0, 3.561, -3.147], [3.777, 0.89, -3.147], [2.518, 7.121, -3.147], [1.259, 4.451, -3.147], [2.518, 0.0, -3.147], [1.259, 8.011, -3.147], [2.518, 3.561, -3.147], [1.259, 0.89, -3.147], [1.259, 8.902, -1.888], [0.0, 6.231, -1.888], [1.259, 1.78, -1.888], [0.0, 9.792, -1.888], [1.259, 5.341, -1.888], [0.0, 2.67, -1.888], [3.777, 8.902, -1.888], [2.518, 6.231, -1.888], [3.777, 1.78, -1.888], [2.518, 9.792, -1.888], [3.777, 5.341, -1.888], [2.518, 2.67, -1.888], [2.518, 0.0, -0.629], [1.259, 8.011, -0.629], [2.518, 3.561, -0.629], [1.259, 0.89, -0.629], [2.518, 7.121, -0.629], [1.259, 4.451, -0.629], [0.0, 0.0, -0.629], [3.777, 8.011, -0.629], [0.0, 3.561, -0.629], [3.777, 0.89, -0.629], [0.0, 7.121, -0.629], [3.777, 4.451, -0.629], [3.777, 1.78, 0.629], [2.518, 9.792, 0.629], [3.777, 5.341, 0.629], [2.518, 2.67, 0.629], [3.777, 8.902, 0.629], [2.518, 6.231, 0.629], [1.259, 1.78, 0.629], [0.0, 9.792, 0.629], [1.259, 5.341, 0.629], [0.0, 2.67, 0.629], [1.259, 8.902, 0.629], [0.0, 6.231, 0.629], [0.0, 3.561, 1.888], [3.777, 0.89, 1.888], [0.0, 7.121, 1.888], [3.777, 4.451, 1.888], [0.0, 0.0, 1.888], [3.777, 8.011, 1.888], [2.518, 3.561, 1.888], [1.259, 0.89, 1.888], [2.518, 7.121, 1.888], [1.259, 4.451, 1.888], [2.518, 0.0, 1.888], [1.259, 8.011, 1.888], [1.259, 5.341, 3.147], [0.0, 2.67, 3.147], [1.259, 8.902, 3.147], [0.0, 6.231, 3.147], [1.259, 1.78, 3.147], [0.0, 9.792, 3.147], [3.777, 5.341, 3.147], [2.518, 2.67, 3.147], [3.777, 8.902, 3.147], [2.518, 6.231, 3.147], [3.777, 1.78, 3.147], [2.518, 9.792, 3.147], [2.519, 0.001, 4.402], [3.776, 0.893, 4.406], [5.038, 3.562, 4.403], [1.258, 4.453, 4.403], [1.259, 8.012, 4.406], [5.035, 0.002, 4.403], [2.519, 7.123, 4.403], [5.035, 7.123, 4.401], [2.516, 3.564, 4.403], [1.261, 0.891, 4.403], [3.776, 4.447, 4.404], [3.776, 8.012, 4.402], [2.518, 9.796, 5.662], [5.036, 6.231, 5.656], [3.776, 8.903, 5.66], [1.259, 8.906, 5.661], [5.036, 2.671, 5.661], [2.518, 6.229, 5.657], [3.775, 1.784, 5.665], [2.518, 2.675, 5.66], [1.26, 5.339, 5.663], [1.261, 1.781, 5.663], [5.035, 9.794, 5.661], [3.775, 5.34, 5.66], [2.517, 7.119, 6.914], [3.777, 8.01, 6.918], [0.001, 7.118, 6.914], [2.518, 10.687, 6.918], [1.26, 8.011, 6.913], [1.258, 4.447, 6.919], [5.034, 3.562, 6.918], [2.518, 3.562, 6.918], [3.778, 0.895, 6.921], [3.777, 4.451, 6.92], [5.035, 10.688, 6.915], [1.256, 0.895, 6.923], [5.035, 9.784, 8.173], [2.517, 6.216, 8.175], [5.038, 6.212, 8.172], [1.259, 8.923, 8.173], [2.52, 9.785, 8.176], [5.036, 2.661, 8.18], [2.515, 2.663, 8.18], [3.776, 8.921, 8.176], [1.26, 5.352, 8.181], [3.776, 5.356, 8.18], [3.774, 1.802, 8.184], [1.258, 1.798, 8.187], [5.032, 7.151, 9.35], [2.515, 7.154, 9.354], [5.036, 0.034, 9.366], [2.52, 3.595, 9.377], [2.519, 0.036, 9.367], [1.256, 7.973, 9.353], [1.262, 4.423, 9.383], [3.774, 7.981, 9.367], [5.039, 3.593, 9.377], [3.779, 4.42, 9.373], [3.776, 0.866, 9.384], [1.26, 0.866, 9.388], [5.026, 6.607, 10.617], [2.518, 6.609, 10.619], [2.516, 10.163, 10.613], [2.523, 3.088, 10.633], [5.036, 10.158, 10.601], [5.033, 3.082, 10.633], [3.78, 1.369, 10.647], [3.776, 8.453, 10.651], [1.266, 8.461, 10.642], [1.268, 1.368, 10.651], [3.787, 4.917, 10.651], [1.28, 4.906, 10.667], [1.219, 7.108, 12.843], [3.734, 5.243, 13.178], [2.827, 10.331, 13.284], [0.359, 9.644, 13.777], [1.23, 3.938, 13.759], [3.474, 7.866, 14.383], [3.771, 2.568, 14.567], [1.274, 1.183, 14.977], [0.093, 5.888, 15.357], [2.611, 5.517, 15.565], [3.655, 10.276, 15.791], [1.09, 3.519, 16.471], [1.201, 8.902, 16.528], [3.736, 7.426, 17.136], [2.521, 1.416, 17.443], [0.008, 1.255, 17.46], [1.17, 5.96, 17.817], [3.699, 9.876, 18.539], [3.696, 4.514, 18.53], [1.195, 3.025, 19.189], [4.97, 7.725, 19.542], [2.43, 7.68, 19.488], [3.749, 1.662, 19.846], [1.063, 5.474, 20.472], [1.204, 10.74, 20.453], [3.66, 9.236, 21.298]]}, "structure_relaxed_in_r2scan": {"lattice_angstrom": [[5.035, 0.0, 0.0], [0.0, 10.682, 0.0], [0.081, 3.215, 35.242]], "species": ["Pd", "Pd", "Pd", "Pd", "Pd", "Pd", "Pd", "Pd", "La", "La", "F", "F", "F", "F", "F", "F", "F", "F", "F", "F", "F", "F", "C", "C", "C", "C", "C", "C", "C", "C", "C", "C", "C", "C", "C", "C", "C", "C", "C", "C", "C", "C", "C", "C", "C", "C", "C", "C", "C", "C", "C", "C", "C", "C", "C", "C", "C", "C", "C", "C", "C", "C", "C", "C", "C", "C", "C", "C", "C", "C", "C", "C", "C", "C", "C", "C", "C", "C", "C", "C", "C", "C", "C", "C", "C", "C", "C", "C", "C", "C", "C", "C", "C", "C", "C", "C", "C", "C", "C", "C", "C", "C", "C", "C", "C", "C", "C", "C", "C", "C", "C", "C", "C", "C", "C", "C", "C", "C", "C", "C", "C", "C", "C", "C", "C", "C", "C", "C", "C", "C", "C", "C", "C", "C", "C", "C", "C", "C", "C", "C", "C", "C", "C", "C", "C", "C", "C", "C", "C", "C", "C", "C", "C", "C", "C", "C", "C", "C", "C", "C", "C", "C", "C", "C", "C", "C", "C", "C", "C", "C", "C", "C", "C", "C", "C", "C", "C", "C", "C", "C", "C", "C", "C", "C", "C", "C", "C", "C", "C", "C", "F", "F", "F", "F", "F", "F", "F", "F", "F", "F", "F", "F", "La", "Pd", "Pd", "Pd", "Pd", "Pd", "La", "Pd", "Pd", "Pd", "Pd", "Pd", "La", "Pd", "Pd", "Pd", "Pd", "Pd", "La", "Pd", "Pd", "Pd", "Pd", "Pd", "La", "Pd"], "cartesian_positions_angstrom": [[2.388, 0.17, -13.306], [3.527, 2.693, -13.468], [-0.141, 0.09, -13.025], [1.318, 4.603, -12.77], [3.416, 8.547, -12.356], [1.304, 2.081, -11.683], [0.358, 6.932, -11.547], [2.813, 6.241, -11.026], [4.112, 3.802, -11.18], [1.184, 9.494, -10.982], [1.262, 4.825, -8.085], [3.768, 1.274, -8.097], [3.777, 8.392, -8.104], [0.009, 3.118, -8.144], [2.516, 10.232, -8.152], [1.26, 8.39, -8.112], [-0.005, 6.685, -8.121], [2.515, 3.132, -8.136], [5.03, 10.236, -8.152], [2.524, 6.692, -8.119], [1.256, 1.272, -8.098], [3.772, 4.834, -8.087], [3.774, 1.808, -6.858], [2.516, 9.756, -6.872], [3.776, 8.927, -6.867], [2.515, 2.639, -6.872], [2.516, 6.198, -6.861], [1.257, 5.366, -6.853], [5.036, 6.202, -6.862], [1.256, 1.807, -6.858], [3.777, 5.37, -6.848], [1.256, 8.928, -6.864], [-0.002, 2.639, -6.871], [5.035, 9.759, -6.871], [2.515, 0.013, -5.676], [3.775, 0.877, -5.668], [0.002, 3.571, -5.672], [2.517, 3.572, -5.673], [1.256, 0.879, -5.667], [-0.001, 0.013, -5.674], [1.259, 4.438, -5.661], [3.776, 8.002, -5.666], [3.778, 4.437, -5.661], [2.518, 7.136, -5.669], [5.035, 7.138, -5.667], [1.26, 8.003, -5.668], [0.0, 2.668, -4.408], [2.519, 9.791, -4.408], [1.26, 1.779, -4.405], [3.777, 1.779, -4.406], [1.258, 8.906, -4.406], [3.777, 8.904, -4.406], [2.518, 2.669, -4.407], [1.258, 5.34, -4.404], [5.034, 9.792, -4.408], [5.035, 6.231, -4.406], [2.515, 6.232, -4.406], [3.775, 5.342, -4.404], [0.0, 7.121, -3.147], [3.777, 4.451, -3.147], [0.0, 0.0, -3.147], [3.777, 8.011, -3.147], [0.0, 3.561, -3.147], [3.777, 0.89, -3.147], [2.518, 7.121, -3.147], [1.259, 4.451, -3.147], [2.518, 0.0, -3.147], [1.259, 8.011, -3.147], [2.518, 3.561, -3.147], [1.259, 0.89, -3.147], [1.259, 8.902, -1.888], [0.0, 6.231, -1.888], [1.259, 1.78, -1.888], [0.0, 9.792, -1.888], [1.259, 5.341, -1.888], [0.0, 2.67, -1.888], [3.777, 8.902, -1.888], [2.518, 6.231, -1.888], [3.777, 1.78, -1.888], [2.518, 9.792, -1.888], [3.777, 5.341, -1.888], [2.518, 2.67, -1.888], [2.518, 0.0, -0.629], [1.259, 8.011, -0.629], [2.518, 3.561, -0.629], [1.259, 0.89, -0.629], [2.518, 7.121, -0.629], [1.259, 4.451, -0.629], [0.0, 0.0, -0.629], [3.777, 8.011, -0.629], [0.0, 3.561, -0.629], [3.777, 0.89, -0.629], [0.0, 7.121, -0.629], [3.777, 4.451, -0.629], [3.777, 1.78, 0.629], [2.518, 9.792, 0.629], [3.777, 5.341, 0.629], [2.518, 2.67, 0.629], [3.777, 8.902, 0.629], [2.518, 6.231, 0.629], [1.259, 1.78, 0.629], [0.0, 9.792, 0.629], [1.259, 5.341, 0.629], [0.0, 2.67, 0.629], [1.259, 8.902, 0.629], [0.0, 6.231, 0.629], [0.0, 3.561, 1.888], [3.777, 0.89, 1.888], [0.0, 7.121, 1.888], [3.777, 4.451, 1.888], [0.0, 0.0, 1.888], [3.777, 8.011, 1.888], [2.518, 3.561, 1.888], [1.259, 0.89, 1.888], [2.518, 7.121, 1.888], [1.259, 4.451, 1.888], [2.518, 0.0, 1.888], [1.259, 8.011, 1.888], [1.259, 5.341, 3.147], [0.0, 2.67, 3.147], [1.259, 8.902, 3.147], [0.0, 6.231, 3.147], [1.259, 1.78, 3.147], [0.0, 9.792, 3.147], [3.777, 5.341, 3.147], [2.518, 2.67, 3.147], [3.777, 8.902, 3.147], [2.518, 6.231, 3.147], [3.777, 1.78, 3.147], [2.518, 9.792, 3.147], [2.518, -0.001, 4.407], [3.777, 0.89, 4.408], [5.035, 3.559, 4.408], [1.258, 4.451, 4.406], [1.259, 8.01, 4.405], [5.036, -0.001, 4.407], [2.517, 7.122, 4.405], [5.036, 7.123, 4.405], [2.518, 3.559, 4.407], [1.26, 0.89, 4.406], [3.777, 4.451, 4.406], [3.776, 8.009, 4.405], [2.518, 9.792, 5.667], [5.035, 6.232, 5.663], [3.776, 8.901, 5.662], [1.259, 8.901, 5.664], [5.036, 2.67, 5.668], [2.516, 6.232, 5.663], [3.778, 1.779, 5.668], [2.518, 2.669, 5.668], [1.257, 5.341, 5.666], [1.259, 1.778, 5.667], [5.035, 9.791, 5.667], [3.776, 5.342, 5.665], [2.517, 7.122, 6.923], [3.776, 8.012, 6.923], [-0.0, 7.123, 6.924], [2.519, 10.68, 6.925], [1.259, 8.011, 6.924], [1.259, 4.453, 6.925], [5.036, 3.562, 6.925], [2.517, 3.562, 6.925], [3.776, 0.889, 6.928], [3.777, 4.452, 6.922], [5.035, 10.681, 6.924], [1.26, 0.888, 6.926], [5.036, 9.781, 8.185], [2.518, 6.219, 8.187], [5.035, 6.217, 8.187], [1.26, 8.914, 8.189], [2.518, 9.781, 8.186], [5.035, 2.657, 8.182], [2.516, 2.658, 8.183], [3.777, 8.915, 8.185], [1.26, 5.353, 8.187], [3.776, 5.35, 8.187], [3.776, 1.795, 8.185], [1.258, 1.793, 8.184], [5.034, 7.148, 9.382], [2.517, 7.149, 9.384], [5.037, 0.03, 9.38], [2.515, 3.584, 9.384], [2.518, 0.03, 9.381], [1.257, 7.979, 9.386], [1.258, 4.423, 9.382], [3.776, 7.984, 9.388], [5.037, 3.585, 9.383], [3.776, 4.417, 9.378], [3.777, 0.865, 9.385], [1.259, 0.868, 9.387], [5.029, 6.641, 10.642], [2.521, 6.64, 10.643], [2.522, 10.2, 10.624], [2.519, 3.076, 10.626], [5.041, 10.199, 10.62], [5.044, 3.072, 10.623], [3.776, 1.367, 10.63], [3.776, 8.488, 10.635], [1.253, 8.484, 10.645], [1.256, 1.372, 10.63], [3.775, 4.926, 10.627], [1.258, 4.925, 10.632], [1.205, 7.136, 13.322], [3.727, 5.253, 13.545], [2.827, 10.29, 13.683], [0.357, 9.593, 14.124], [1.206, 3.969, 14.14], [3.43, 7.866, 14.813], [3.763, 2.541, 14.976], [1.271, 1.158, 15.369], [0.129, 5.965, 15.729], [2.636, 5.467, 15.961], [3.699, 10.308, 16.181], [0.992, 3.52, 16.854], [1.2, 8.929, 17.044], [3.714, 7.375, 17.561], [2.663, 1.561, 17.767], [0.158, 1.109, 17.914], [1.19, 5.957, 18.202], [3.634, 9.876, 18.945], [3.691, 4.476, 18.843], [1.165, 3.016, 19.584], [5.0, 7.725, 19.953], [2.46, 7.66, 19.939], [3.778, 1.707, 20.227], [1.068, 5.463, 20.871], [1.227, 10.716, 20.729], [3.773, 9.235, 21.734]]}}, {"contact_face": "(20-21)", "contact_strains_percent": [6.1, -5.8], "area_angstrom2": 53.8, "formula": "C192F24La7Pd30", "electron_barrier_eV": 0.27, "hole_barrier_eV": 5.02, "interface_energy_J_per_m2": -3.71, "k_mesh": [6, 4, 1], "largest_force_eV_per_angstrom": 0.298, "relaxation_settled": true, "thickest_mixed_layer_angstrom": 0.0, "contact_atoms": 37, "contact_atoms_over_3.6_angstrom_from_the_semiconductors": 37, "structure_from_the_learned_potential": {"lattice_angstrom": [[-5.035, 0.0, 0.0], [-2.518, -10.682, 0.0], [-2.552, -3.422, 37.263]], "species": ["Pd", "Pd", "Pd", "La", "Pd", "Pd", "Pd", "Pd", "Pd", "La", "F", "F", "F", "F", "F", "F", "F", "F", "F", "F", "F", "F", "C", "C", "C", "C", "C", "C", "C", "C", "C", "C", "C", "C", "C", "C", "C", "C", "C", "C", "C", "C", "C", "C", "C", "C", "C", "C", "C", "C", "C", "C", "C", "C", "C", "C", "C", "C", "C", "C", "C", "C", "C", "C", "C", "C", "C", "C", "C", "C", "C", "C", "C", "C", "C", "C", "C", "C", "C", "C", "C", "C", "C", "C", "C", "C", "C", "C", "C", "C", "C", "C", "C", "C", "C", "C", "C", "C", "C", "C", "C", "C", "C", "C", "C", "C", "C", "C", "C", "C", "C", "C", "C", "C", "C", "C", "C", "C", "C", "C", "C", "C", "C", "C", "C", "C", "C", "C", "C", "C", "C", "C", "C", "C", "C", "C", "C", "C", "C", "C", "C", "C", "C", "C", "C", "C", "C", "C", "C", "C", "C", "C", "C", "C", "C", "C", "C", "C", "C", "C", "C", "C", "C", "C", "C", "C", "C", "C", "C", "C", "C", "C", "C", "C", "C", "C", "C", "C", "C", "C", "C", "C", "C", "C", "C", "C", "C", "C", "C", "C", "C", "C", "C", "C", "C", "C", "C", "C", "C", "C", "C", "C", "C", "C", "C", "C", "C", "C", "C", "C", "C", "C", "C", "C", "F", "F", "F", "F", "F", "F", "F", "F", "F", "F", "F", "F", "La", "Pd", "Pd", "Pd", "Pd", "Pd", "La", "Pd", "Pd", "Pd", "Pd", "Pd", "La", "Pd", "Pd", "Pd", "Pd", "Pd", "La", "Pd", "Pd", "Pd", "Pd", "Pd", "La", "Pd", "Pd"], "cartesian_positions_angstrom": [[-5.415, -6.775, -15.587], [-1.113, -1.279, -15.346], [-5.057, -3.909, -15.242], [-2.571, -8.719, -14.532], [-2.512, -3.231, -13.949], [-3.488, -5.834, -13.973], [-2.781, -0.282, -13.508], [-5.085, -8.135, -13.279], [-6.066, -5.49, -13.296], [-5.011, -2.145, -12.798], [-5.035, -0.489, -10.707], [-5.027, -7.606, -10.684], [-5.035, -4.04, -10.705], [-2.525, -0.474, -10.686], [-2.537, -4.037, -10.687], [-2.533, -7.589, -10.692], [-6.282, -5.891, -10.607], [-3.761, -9.469, -10.586], [-6.306, -9.447, -10.592], [-3.792, -5.885, -10.605], [-1.267, -2.34, -10.583], [-3.743, -2.33, -10.581], [-5.038, -8.054, -9.396], [-2.521, -8.039, -9.404], [-2.522, -4.49, -9.392], [-2.518, -0.917, -9.38], [-5.035, -0.923, -9.386], [-5.041, -4.492, -9.392], [-6.301, -5.323, -9.377], [-6.299, -8.875, -9.37], [-3.775, -8.878, -9.371], [-3.782, -5.322, -9.381], [-3.774, -1.747, -9.341], [-1.26, -1.75, -9.344], [-2.519, -7.099, -8.196], [-5.037, -7.104, -8.194], [-5.034, -10.659, -8.183], [-5.037, -3.55, -8.189], [-2.523, -3.546, -8.19], [-2.517, -10.661, -8.191], [-3.778, -6.238, -8.182], [-6.296, -6.242, -8.178], [-6.294, -9.796, -8.176], [-3.774, -9.799, -8.175], [-3.782, -2.688, -8.171], [-1.258, -2.688, -8.169], [-5.038, -4.455, -6.923], [-2.517, -8.008, -6.929], [-3.78, -5.341, -6.922], [-2.521, -4.454, -6.924], [-5.035, -8.014, -6.926], [-5.036, -0.895, -6.932], [-6.298, -8.899, -6.917], [-6.296, -5.34, -6.92], [-2.519, -0.895, -6.922], [-3.774, -8.898, -6.92], [-3.78, -1.783, -6.917], [-1.258, -1.782, -6.914], [-3.777, -6.233, -5.666], [-5.037, -3.562, -5.663], [-2.518, -3.561, -5.662], [-6.296, -6.232, -5.662], [-6.298, -9.796, -5.67], [-5.037, -7.117, -5.669], [-2.518, -7.115, -5.668], [-3.777, -2.676, -5.664], [-3.78, -9.796, -5.666], [-5.04, -10.68, -5.663], [-7.556, -10.685, -5.672], [-1.261, -2.673, -5.661], [-3.777, -5.341, -4.406], [-6.294, -8.904, -4.412], [-6.293, -5.342, -4.403], [-5.039, -0.893, -4.404], [-2.517, -0.895, -4.407], [-5.035, -8.011, -4.407], [-5.037, -4.453, -4.403], [-3.778, -1.781, -4.406], [-3.776, -8.904, -4.409], [-2.518, -8.011, -4.408], [-2.516, -4.456, -4.405], [-1.26, -1.782, -4.401], [0.0, 0.0, -3.147], [-1.259, -2.67, -3.147], [-2.518, -7.121, -3.147], [-3.777, -9.792, -3.147], [-2.518, 0.0, -3.147], [-3.777, -2.67, -3.147], [-5.036, -7.121, -3.147], [-6.294, -9.792, -3.147], [-5.036, -3.561, -3.147], [-6.294, -6.231, -3.147], [-2.518, -3.561, -3.147], [-3.777, -6.231, -3.147], [-6.294, -8.902, -1.888], [-5.036, -0.89, -1.888], [-1.259, -5.341, -1.888], [-2.518, -8.011, -1.888], [-3.777, -8.902, -1.888], [-2.518, -0.89, -1.888], [-3.777, -5.341, -1.888], [-5.036, -8.011, -1.888], [-3.777, -1.78, -1.888], [-5.036, -4.451, -1.888], [-1.259, -1.78, -1.888], [-2.518, -4.451, -1.888], [-5.036, -7.121, -0.629], [-6.294, -9.792, -0.629], [-5.036, -3.561, -0.629], [-6.294, -6.231, -0.629], [-2.518, -7.121, -0.629], [-3.777, -9.792, -0.629], [-2.518, -3.561, -0.629], [-3.777, -6.231, -0.629], [-2.518, 0.0, -0.629], [-3.777, -2.67, -0.629], [0.0, 0.0, -0.629], [-1.259, -2.67, -0.629], [-3.777, -5.341, 0.629], [-5.036, -8.011, 0.629], [-3.777, -1.78, 0.629], [-5.036, -4.451, 0.629], [-6.294, -5.341, 0.629], [-2.518, -8.011, 0.629], [-1.259, -1.78, 0.629], [-2.518, -4.451, 0.629], [-3.777, -8.902, 0.629], [-2.518, -0.89, 0.629], [-6.294, -8.902, 0.629], [-5.036, -0.89, 0.629], [-2.518, -3.561, 1.888], [-3.777, -6.231, 1.888], [-2.518, 0.0, 1.888], [-3.777, -2.67, 1.888], [-5.036, -3.561, 1.888], [-6.294, -6.231, 1.888], [0.0, 0.0, 1.888], [-1.259, -2.67, 1.888], [-2.518, -7.121, 1.888], [-3.777, -9.792, 1.888], [-5.036, -7.121, 1.888], [-6.294, -9.792, 1.888], [-1.259, -1.78, 3.147], [-2.518, -4.451, 3.147], [-3.777, -8.902, 3.147], [-2.518, -0.89, 3.147], [-3.777, -1.78, 3.147], [-5.036, -4.451, 3.147], [-6.294, -8.902, 3.147], [-5.036, -0.89, 3.147], [-1.259, -5.341, 3.147], [-2.518, -8.011, 3.147], [-3.777, -5.341, 3.147], [-5.036, -8.011, 3.147], [-1.261, -2.674, 4.401], [-6.294, -6.232, 4.405], [-5.03, -10.679, 4.404], [-2.514, -10.679, 4.407], [-5.036, -7.122, 4.407], [-2.522, -3.558, 4.405], [-3.776, -6.234, 4.403], [-2.516, -7.123, 4.406], [-6.289, -9.793, 4.405], [-3.773, -9.79, 4.406], [-5.036, -3.561, 4.408], [-3.78, -2.669, 4.406], [-1.256, -1.776, 5.657], [-3.775, -5.342, 5.662], [-1.259, -5.344, 5.664], [-2.516, -4.454, 5.664], [-5.033, -0.89, 5.664], [-5.036, -4.458, 5.665], [-6.289, -8.902, 5.664], [-5.032, -8.016, 5.666], [-2.518, -0.89, 5.663], [-3.776, -1.775, 5.662], [-2.51, -8.016, 5.667], [-3.77, -8.9, 5.666], [-1.254, -2.671, 6.91], [-3.772, -6.236, 6.917], [-6.29, -6.232, 6.921], [-3.774, -2.671, 6.914], [-5.033, -3.561, 6.921], [-2.513, -3.557, 6.922], [-6.291, -9.791, 6.919], [-3.774, -9.792, 6.922], [-2.513, -10.677, 6.923], [-2.512, -7.121, 6.927], [-5.032, -7.122, 6.927], [-5.034, -10.678, 6.925], [-1.258, -1.766, 8.164], [-1.255, -5.331, 8.175], [-3.772, -5.337, 8.173], [-3.776, -1.766, 8.172], [-3.778, -8.888, 8.178], [-5.028, -4.473, 8.185], [-6.292, -8.89, 8.18], [-2.515, -4.471, 8.185], [-2.518, -0.906, 8.189], [-2.517, -8.031, 8.192], [-5.035, -8.024, 8.196], [-5.035, -0.902, 8.19], [-1.255, -2.701, 9.341], [-3.776, -2.703, 9.345], [-6.295, -6.249, 9.372], [-3.774, -6.255, 9.371], [-3.779, -9.812, 9.371], [-2.515, -3.526, 9.382], [-5.033, -3.532, 9.381], [-6.292, -9.81, 9.378], [-5.038, -10.647, 9.392], [-2.516, -7.087, 9.394], [-2.516, -10.638, 9.393], [-5.035, -7.078, 9.399], [-1.233, -2.112, 10.578], [-3.766, -5.675, 10.596], [-6.3, -5.665, 10.596], [-3.791, -2.112, 10.582], [-3.775, -9.245, 10.595], [-6.284, -9.241, 10.605], [-2.521, -7.54, 10.681], [-5.029, -3.968, 10.688], [-2.526, -0.409, 10.712], [-5.034, -7.53, 10.692], [-5.039, -0.408, 10.689], [-2.519, -3.954, 10.708], [-2.504, -2.281, 12.793], [-6.094, -9.629, 13.288], [-5.106, -6.987, 13.27], [-5.334, -4.155, 13.506], [-3.52, -9.292, 13.952], [-5.057, -1.209, 13.95], [-2.598, -6.404, 14.529], [-2.566, -0.531, 15.238], [-3.648, -3.164, 15.33], [-5.434, -8.35, 15.578], [-1.125, -2.886, 15.828], [-5.112, -5.507, 15.846], [-2.573, -10.426, 16.601], [-2.577, -4.756, 17.226], [-3.642, -7.319, 17.335], [-2.856, -1.866, 17.622], [-6.156, -7.04, 17.87], [-5.095, -9.647, 17.968], [-5.101, -3.929, 18.628], [-2.578, -8.898, 19.294], [-1.114, -0.829, 19.378], [-2.843, -5.994, 19.636], [-3.635, -0.537, 19.936], [-2.58, -3.105, 20.032], [-5.095, -8.102, 20.657], [-5.118, -2.354, 21.41], [-6.178, -4.97, 21.45]]}, "structure_relaxed_in_r2scan": {"lattice_angstrom": [[-5.035, 0.0, 0.0], [-2.518, -10.682, 0.0], [-2.514, -3.439, 38.15]], "species": ["Pd", "Pd", "Pd", "La", "Pd", "Pd", "Pd", "Pd", "Pd", "La", "F", "F", "F", "F", "F", "F", "F", "F", "F", "F", "F", "F", "C", "C", "C", "C", "C", "C", "C", "C", "C", "C", "C", "C", "C", "C", "C", "C", "C", "C", "C", "C", "C", "C", "C", "C", "C", "C", "C", "C", "C", "C", "C", "C", "C", "C", "C", "C", "C", "C", "C", "C", "C", "C", "C", "C", "C", "C", "C", "C", "C", "C", "C", "C", "C", "C", "C", "C", "C", "C", "C", "C", "C", "C", "C", "C", "C", "C", "C", "C", "C", "C", "C", "C", "C", "C", "C", "C", "C", "C", "C", "C", "C", "C", "C", "C", "C", "C", "C", "C", "C", "C", "C", "C", "C", "C", "C", "C", "C", "C", "C", "C", "C", "C", "C", "C", "C", "C", "C", "C", "C", "C", "C", "C", "C", "C", "C", "C", "C", "C", "C", "C", "C", "C", "C", "C", "C", "C", "C", "C", "C", "C", "C", "C", "C", "C", "C", "C", "C", "C", "C", "C", "C", "C", "C", "C", "C", "C", "C", "C", "C", "C", "C", "C", "C", "C", "C", "C", "C", "C", "C", "C", "C", "C", "C", "C", "C", "C", "C", "C", "C", "C", "C", "C", "C", "C", "C", "C", "C", "C", "C", "C", "C", "C", "C", "C", "C", "C", "C", "C", "C", "C", "C", "C", "F", "F", "F", "F", "F", "F", "F", "F", "F", "F", "F", "F", "La", "Pd", "Pd", "Pd", "Pd", "Pd", "La", "Pd", "Pd", "Pd", "Pd", "Pd", "La", "Pd", "Pd", "Pd", "Pd", "Pd", "La", "Pd", "Pd", "Pd", "Pd", "Pd", "La", "Pd", "Pd"], "cartesian_positions_angstrom": [[-5.431, -6.702, -16.078], [-1.148, -1.281, -15.772], [-5.085, -3.875, -15.655], [-2.614, -8.578, -15.17], [-2.549, -3.205, -14.29], [-3.52, -5.8, -14.393], [-2.841, -0.281, -13.927], [-5.124, -8.152, -13.8], [-6.084, -5.46, -13.723], [-5.004, -2.091, -13.358], [-5.036, -0.429, -10.654], [-5.037, -7.545, -10.635], [-5.04, -3.985, -10.636], [-2.518, -0.425, -10.646], [-2.519, -3.995, -10.637], [-2.515, -7.542, -10.633], [-6.297, -5.837, -10.61], [-3.777, -9.404, -10.614], [-6.283, -9.401, -10.612], [-3.778, -5.83, -10.619], [-1.263, -2.274, -10.626], [-3.771, -2.272, -10.626], [-5.034, -8.039, -9.385], [-2.517, -8.037, -9.383], [-2.518, -4.483, -9.38], [-2.517, -0.916, -9.387], [-5.035, -0.919, -9.386], [-5.037, -4.483, -9.38], [-6.294, -5.317, -9.374], [-6.293, -8.872, -9.377], [-3.776, -8.873, -9.38], [-3.779, -5.316, -9.381], [-3.775, -1.749, -9.374], [-1.259, -1.75, -9.374], [-2.516, -7.106, -8.182], [-5.035, -7.109, -8.185], [-5.037, -10.666, -8.185], [-5.035, -3.55, -8.185], [-2.517, -3.547, -8.184], [-2.519, -10.667, -8.188], [-3.777, -6.243, -8.181], [-6.292, -6.242, -8.176], [-6.296, -9.801, -8.183], [-3.777, -9.801, -8.184], [-3.779, -2.682, -8.183], [-1.256, -2.682, -8.181], [-5.036, -4.45, -6.922], [-2.518, -8.01, -6.925], [-3.777, -5.341, -6.923], [-2.517, -4.451, -6.921], [-5.036, -8.012, -6.925], [-5.035, -0.886, -6.926], [-6.295, -8.9, -6.924], [-6.294, -5.341, -6.92], [-2.518, -0.89, -6.926], [-3.776, -8.901, -6.924], [-3.777, -1.779, -6.924], [-1.258, -1.778, -6.922], [-3.778, -6.232, -5.665], [-5.035, -3.56, -5.664], [-2.518, -3.559, -5.664], [-6.295, -6.232, -5.662], [-6.294, -9.789, -5.666], [-5.036, -7.123, -5.666], [-2.519, -7.123, -5.665], [-3.778, -2.669, -5.664], [-3.78, -9.791, -5.666], [-5.037, -10.681, -5.667], [-7.554, -10.678, -5.664], [-1.258, -2.67, -5.664], [-3.777, -5.342, -4.406], [-6.292, -8.899, -4.405], [-6.293, -5.34, -4.404], [-5.035, -0.89, -4.407], [-2.517, -0.889, -4.408], [-5.033, -8.009, -4.406], [-5.035, -4.449, -4.406], [-3.776, -1.78, -4.405], [-3.776, -8.902, -4.406], [-2.517, -8.011, -4.404], [-2.518, -4.451, -4.405], [-1.258, -1.779, -4.404], [0.0, 0.0, -3.147], [-1.259, -2.67, -3.147], [-2.518, -7.121, -3.147], [-3.777, -9.792, -3.147], [-2.518, 0.0, -3.147], [-3.777, -2.67, -3.147], [-5.036, -7.121, -3.147], [-6.294, -9.792, -3.147], [-5.036, -3.561, -3.147], [-6.294, -6.231, -3.147], [-2.518, -3.561, -3.147], [-3.777, -6.231, -3.147], [-6.294, -8.902, -1.888], [-5.036, -0.89, -1.888], [-1.259, -5.341, -1.888], [-2.518, -8.011, -1.888], [-3.777, -8.902, -1.888], [-2.518, -0.89, -1.888], [-3.777, -5.341, -1.888], [-5.036, -8.011, -1.888], [-3.777, -1.78, -1.888], [-5.036, -4.451, -1.888], [-1.259, -1.78, -1.888], [-2.518, -4.451, -1.888], [-5.036, -7.121, -0.629], [-6.294, -9.792, -0.629], [-5.036, -3.561, -0.629], [-6.294, -6.231, -0.629], [-2.518, -7.121, -0.629], [-3.777, -9.792, -0.629], [-2.518, -3.561, -0.629], [-3.777, -6.231, -0.629], [-2.518, 0.0, -0.629], [-3.777, -2.67, -0.629], [0.0, 0.0, -0.629], [-1.259, -2.67, -0.629], [-3.777, -5.341, 0.629], [-5.036, -8.011, 0.629], [-3.777, -1.78, 0.629], [-5.036, -4.451, 0.629], [-6.294, -5.341, 0.629], [-2.518, -8.011, 0.629], [-1.259, -1.78, 0.629], [-2.518, -4.451, 0.629], [-3.777, -8.902, 0.629], [-2.518, -0.89, 0.629], [-6.294, -8.902, 0.629], [-5.036, -0.89, 0.629], [-2.518, -3.561, 1.888], [-3.777, -6.231, 1.888], [-2.518, 0.0, 1.888], [-3.777, -2.67, 1.888], [-5.036, -3.561, 1.888], [-6.294, -6.231, 1.888], [0.0, 0.0, 1.888], [-1.259, -2.67, 1.888], [-2.518, -7.121, 1.888], [-3.777, -9.792, 1.888], [-5.036, -7.121, 1.888], [-6.294, -9.792, 1.888], [-1.259, -1.78, 3.147], [-2.518, -4.451, 3.147], [-3.777, -8.902, 3.147], [-2.518, -0.89, 3.147], [-3.777, -1.78, 3.147], [-5.036, -4.451, 3.147], [-6.294, -8.902, 3.147], [-5.036, -0.89, 3.147], [-1.259, -5.341, 3.147], [-2.518, -8.011, 3.147], [-3.777, -5.341, 3.147], [-5.036, -8.011, 3.147], [-1.258, -2.67, 4.404], [-6.293, -6.233, 4.406], [-5.032, -10.682, 4.406], [-2.514, -10.68, 4.405], [-5.034, -7.123, 4.406], [-2.517, -3.559, 4.406], [-3.776, -6.232, 4.406], [-2.517, -7.122, 4.405], [-6.289, -9.79, 4.405], [-3.774, -9.791, 4.404], [-5.036, -3.56, 4.406], [-3.777, -2.672, 4.404], [-1.256, -1.78, 5.663], [-3.774, -5.341, 5.664], [-1.257, -5.342, 5.664], [-2.516, -4.451, 5.664], [-5.033, -0.889, 5.666], [-5.034, -4.452, 5.665], [-6.291, -8.902, 5.662], [-5.032, -8.012, 5.665], [-2.516, -0.89, 5.665], [-3.774, -1.78, 5.661], [-2.514, -8.011, 5.664], [-3.773, -8.903, 5.664], [-1.255, -2.671, 6.921], [-3.774, -6.231, 6.92], [-6.294, -6.232, 6.92], [-3.774, -2.67, 6.92], [-5.032, -3.561, 6.924], [-2.515, -3.559, 6.925], [-6.295, -9.79, 6.92], [-3.776, -9.792, 6.923], [-2.517, -10.682, 6.926], [-2.517, -7.122, 6.925], [-5.033, -7.12, 6.923], [-5.036, -10.681, 6.924], [-1.259, -1.768, 8.178], [-1.259, -5.332, 8.175], [-3.775, -5.332, 8.177], [-3.774, -1.769, 8.18], [-3.776, -8.89, 8.177], [-5.034, -4.467, 8.187], [-6.293, -8.889, 8.176], [-2.518, -4.466, 8.188], [-2.517, -0.902, 8.189], [-2.517, -8.025, 8.186], [-5.034, -8.024, 8.185], [-5.033, -0.903, 8.189], [-1.261, -2.699, 9.369], [-3.777, -2.701, 9.368], [-6.295, -6.255, 9.369], [-3.778, -6.256, 9.369], [-3.774, -9.812, 9.375], [-2.519, -3.529, 9.391], [-5.038, -3.53, 9.391], [-6.286, -9.814, 9.37], [-5.03, -10.65, 9.386], [-2.519, -7.088, 9.388], [-2.512, -10.644, 9.386], [-5.037, -7.088, 9.387], [-1.259, -2.144, 10.604], [-3.783, -5.707, 10.593], [-6.299, -5.714, 10.598], [-3.778, -2.153, 10.605], [-3.771, -9.281, 10.607], [-6.277, -9.275, 10.597], [-2.515, -7.547, 10.655], [-5.042, -3.998, 10.662], [-2.513, -0.439, 10.654], [-5.031, -7.552, 10.653], [-5.032, -0.426, 10.655], [-2.526, -3.988, 10.673], [-2.474, -2.379, 13.276], [-6.088, -9.695, 13.648], [-5.127, -7.023, 13.72], [-5.345, -4.216, 13.827], [-3.522, -9.362, 14.318], [-5.06, -1.268, 14.213], [-2.614, -6.587, 15.055], [-2.584, -0.6, 15.582], [-3.69, -3.199, 15.697], [-5.45, -8.465, 16.001], [-1.162, -2.93, 16.161], [-5.131, -5.515, 16.236], [-2.6, -10.576, 17.054], [-2.614, -4.784, 17.604], [-3.672, -7.359, 17.743], [-2.842, -1.906, 18.013], [-6.185, -7.066, 18.238], [-5.109, -9.678, 18.391], [-5.13, -3.951, 19.02], [-2.588, -8.922, 19.678], [-1.171, -0.844, 19.844], [-2.86, -6.028, 20.046], [-3.694, -0.584, 20.297], [-2.608, -3.153, 20.45], [-5.108, -8.031, 21.017], [-5.137, -2.419, 21.823], [-6.168, -5.012, 21.862]]}}], "notes_on_the_results": {"notes": ["the relaxation of cell 1 stopped before it had settled, so those values aren't a fully relaxed interface's", "at electron barriers under 0.36 eV the Fermi level is inside r²SCAN's own conduction band, whose electrons may hold the barrier up", "the search could add or remove atoms at the chemical potentials given, as if from a reservoir, and the interface energy includes what that gained; had the two crystals been their only source, with pure elements left over, the same cells would give −3.40 J/m², or less if those elements reacted in turn"]}, "run_times": ["structure search with the learned potential PET-MAD, 2 runs (228 to 253 atoms): 1,856 to 2,339 s each on 16 vCPUs (AMD EPYC).", "r²SCAN relaxation in our DFT code, 2 runs (228 to 253 atoms): 1,491 to 1,524 s each on 16 vCPUs (AMD EPYC).", "r²SCAN single point in our DFT code, 2 runs (228 to 253 atoms): 1,998 to 2,914 s each on 16 vCPUs (AMD EPYC, Intel Xeon)."]}